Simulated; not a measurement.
{"series": "on amorphous Ta₂O₅ with 4.7 OH per nm²: first M(C₅H₅)(NMe₂)₃ binds at O–H and loses NMe₂ as HNMe₂; and in this step H₂O replaces the grafted group's NMe₂ with OH, releasing HNMe₂", "what_changes": "the central atom M", "about": "These values are gathered from the members' own records, and the series may have further members that aren't given here. A pair of members is compared in the methods that have both. The methods disagree on it if two put it in opposite orders, each by more than any stated margin, and it's otherwise too close to tell if one is within that margin. Signs are counted likewise. A percentage is null where the mean size is within the margin. Agreement between methods doesn't show that they're right.", "quantities": [{"quantity": "the barrier from the lowest earlier minimum on the surface to the saddle, in eV"}, {"quantity": "the saddle's energy from the gas, in eV"}, {"quantity": "the adsorption energy, in eV", "methods_and_checks": ["Plane-wave PAW DFT on slabs in the DFT code, with no zero-point terms. A learned potential proposed the structures, r²SCAN+rVV10 converged them, and any other method is a single point on those. This sort of step missed our check against measurements. Against 4 measured apparent activation energies, of silanes with silica's OH and of water with Al–CH₃, with zero-point terms added, r²SCAN+rVV10 was off by 0.27 eV on average (31% of their mean size), and too low in 2. On the same structures the error was 0.26 eV (30%) in HSE06-D3(BJ), 0.28 eV (33%) in rev-vdW-DF2, 0.48 eV (56%) in RPBE. Of 5 differences over 0.3 eV between those cases, r²SCAN+rVV10 had the right sign in 3, and was off by 0.45 eV (55%) on average. One reference was measured in supercritical CO₂, and one is our slope through two measured rates. No barrier of a metal precursor, or on a nitride, was checked. As a rough test of energies, one molecule's ligand exchanges in r²SCAN+rVV10 released this share of a whole cycle's measured heat, which includes the film's condensation: 72% for Al₂O₃. RPBE has no dispersion term, so can put a state that dispersion binds, as it does a large adsorbed molecule, far too high. The methods' agreement is therefore also counted without it."], "members": [{"member": "Hf", "note": "Its own record lists a doubt. It counts from a metastable form of the surface, which other members may not. Its largest rise ends at a product far above its lowest. It lies at whichever site of one amorphous patch its own search chose, so a difference from another member can be that of their sites.", "r²SCAN+rVV10": -0.82, "HSE06-D3(BJ)": -0.7, "rev-vdW-DF2": -0.68, "RPBE": -0.11, "ωB97M-V": -0.82}, {"member": "Zr", "note": "Its own record lists a doubt. It counts from a metastable form of the surface, which other members may not. Its barrier is out of a deeper well, in which a bond has already changed. It lies at whichever site of one amorphous patch its own search chose, so a difference from another member can be that of their sites.", "r²SCAN+rVV10": -1.04, "HSE06-D3(BJ)": -0.98, "rev-vdW-DF2": -0.86, "RPBE": 0.0, "ωB97M-V": -1.03}], "agreement": {"margin": 0.03, "all methods but RPBE": {"on_each_member's_sign": {"agree": 2, "disagree": 0}, "on_each_pair's_order": {"agree": 1, "disagree": 0}}, "all methods": {"on_each_member's_sign": {"agree": 1, "disagree": 0, "too_close_to_tell": 1}, "on_each_pair's_order": {"agree": 0, "disagree": 1}}, "HSE06-D3(BJ) against r²SCAN+rVV10": {"on_each_member's_sign": {"agree": 2, "disagree": 0}, "on_each_pair's_order": {"agree": 1, "disagree": 0}, "mean_difference": 0.09, "mean_absolute_difference_as_percent_of_the_mean_size": 9.7, "mean_absolute_difference_in_changes_between_members_as_percent_of_their_mean_size": 27.3}, "rev-vdW-DF2 against r²SCAN+rVV10": {"on_each_member's_sign": {"agree": 2, "disagree": 0}, "on_each_pair's_order": {"agree": 1, "disagree": 0}, "mean_difference": 0.16, "mean_absolute_difference_as_percent_of_the_mean_size": 17.2, "mean_absolute_difference_in_changes_between_members_as_percent_of_their_mean_size": 18.2}, "ωB97M-V against r²SCAN+rVV10": {"on_each_member's_sign": {"agree": 2, "disagree": 0}, "on_each_pair's_order": {"agree": 1, "disagree": 0}, "mean_difference": 0.005, "mean_absolute_difference_as_percent_of_the_mean_size": 0.5, "mean_absolute_difference_in_changes_between_members_as_percent_of_their_mean_size": 4.5}, "RPBE against r²SCAN+rVV10": {"on_each_member's_sign": {"agree": 1, "disagree": 0, "too_close_to_tell": 1}, "on_each_pair's_order": {"agree": 0, "disagree": 1}, "mean_difference": 0.875, "mean_absolute_difference_as_percent_of_the_mean_size": 94.1, "mean_absolute_difference_in_changes_between_members_as_percent_of_their_mean_size": 150.0}}}, {"quantity": "the reaction energy, in eV", "methods_and_checks": ["Plane-wave PAW DFT on slabs in the DFT code, with no zero-point terms. A learned potential proposed the structures, r²SCAN+rVV10 converged them, and any other method is a single point on those. This sort of step missed our check against measurements. Against 4 measured apparent activation energies, of silanes with silica's OH and of water with Al–CH₃, with zero-point terms added, r²SCAN+rVV10 was off by 0.27 eV on average (31% of their mean size), and too low in 2. On the same structures the error was 0.26 eV (30%) in HSE06-D3(BJ), 0.28 eV (33%) in rev-vdW-DF2, 0.48 eV (56%) in RPBE. Of 5 differences over 0.3 eV between those cases, r²SCAN+rVV10 had the right sign in 3, and was off by 0.45 eV (55%) on average. One reference was measured in supercritical CO₂, and one is our slope through two measured rates. No barrier of a metal precursor, or on a nitride, was checked. As a rough test of energies, one molecule's ligand exchanges in r²SCAN+rVV10 released this share of a whole cycle's measured heat, which includes the film's condensation: 72% for Al₂O₃. RPBE has no dispersion term, so can put a state that dispersion binds, as it does a large adsorbed molecule, far too high. The methods' agreement is therefore also counted without it."], "members": [{"member": "Hf", "note": "Its own record lists a doubt. It counts from a metastable form of the surface, which other members may not. Its largest rise ends at a product far above its lowest. It lies at whichever site of one amorphous patch its own search chose, so a difference from another member can be that of their sites.", "r²SCAN+rVV10": -1.15, "HSE06-D3(BJ)": -1.03, "rev-vdW-DF2": -0.95, "RPBE": -0.86, "ωB97M-V": -1.14}, {"member": "Zr", "note": "Its own record lists a doubt. It counts from a metastable form of the surface, which other members may not. Its barrier is out of a deeper well, in which a bond has already changed. It lies at whichever site of one amorphous patch its own search chose, so a difference from another member can be that of their sites.", "r²SCAN+rVV10": -0.53, "HSE06-D3(BJ)": -0.51, "rev-vdW-DF2": -0.49, "RPBE": -0.81, "ωB97M-V": -0.58}], "agreement": {"margin": 0.03, "all methods but RPBE": {"on_each_member's_sign": {"agree": 2, "disagree": 0}, "on_each_pair's_order": {"agree": 1, "disagree": 0}}, "all methods": {"on_each_member's_sign": {"agree": 2, "disagree": 0}, "on_each_pair's_order": {"agree": 1, "disagree": 0}}, "HSE06-D3(BJ) against r²SCAN+rVV10": {"on_each_member's_sign": {"agree": 2, "disagree": 0}, "on_each_pair's_order": {"agree": 1, "disagree": 0}, "mean_difference": 0.07, "mean_absolute_difference_as_percent_of_the_mean_size": 8.3, "mean_absolute_difference_in_changes_between_members_as_percent_of_their_mean_size": 16.1}, "rev-vdW-DF2 against r²SCAN+rVV10": {"on_each_member's_sign": {"agree": 2, "disagree": 0}, "on_each_pair's_order": {"agree": 1, "disagree": 0}, "mean_difference": 0.12, "mean_absolute_difference_as_percent_of_the_mean_size": 14.3, "mean_absolute_difference_in_changes_between_members_as_percent_of_their_mean_size": 25.8}, "ωB97M-V against r²SCAN+rVV10": {"on_each_member's_sign": {"agree": 2, "disagree": 0}, "on_each_pair's_order": {"agree": 1, "disagree": 0}, "mean_difference": -0.02, "mean_absolute_difference_as_percent_of_the_mean_size": 3.6, "mean_absolute_difference_in_changes_between_members_as_percent_of_their_mean_size": 9.7}, "RPBE against r²SCAN+rVV10": {"on_each_member's_sign": {"agree": 2, "disagree": 0}, "on_each_pair's_order": {"agree": 1, "disagree": 0}, "mean_difference": 0.005, "mean_absolute_difference_as_percent_of_the_mean_size": 33.9, "mean_absolute_difference_in_changes_between_members_as_percent_of_their_mean_size": 91.9}}}]}